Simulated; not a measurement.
{"formula": "Cu2CdGeS4", "space_group": "Pmn2_1", "property": "relaxed structure and ground state", "method": {"name": "HSEsol", "program": "dft", "in_general": "The crystal is relaxed with density functional theory in a plane-wave PAW code, using HSEsol, a hybrid of PBEsol with a quarter of exact exchange at short range, with spin. DFT starts from a learned potential's guess (PET-MAD or PET-OMat) where that lies near the starting structure, and from the starting structure too where the guess goes far. A few collinear magnetic orders are tried wherever a moment survives, and the relaxation keeps the starting symmetry unless such an order lowers it. All this is at 0 K, for perfectly ordered crystals, without zero-point energy, spin–orbit coupling, a Hubbard U or long-range dispersion forces. Here r²SCAN relaxes each crystal first and searches its magnetic orders. HSEsol then relaxes it again on a coarser k-mesh, and its energy is corrected to the usual mesh by the change that r²SCAN shows between the two. In HSE06, where we tested it, that leaves an error of about 2 meV per atom in an insulator, and up to 20 in a metal. Where both functionals give a crystal no moments and a gap of over 0.15 eV, and r²SCAN shows that the coarser mesh displaces its structure, that is corrected in the same way.", "caveats": ["HSEsol keeps HSE06's screening length, which HSE06's authors chose partly by its agreement with 13 solids' measured band gaps, and this crystal may have been among them."]}, "values": {"volume_Å3_per_atom": 19.41, "density_g_per_cm3": 4.71, "formation_energy_eV_per_atom": -0.553, "band_gap_eV": 1.75, "least_direct_gap_eV": 1.75, "magnetic_order": "none"}, "structure": {"cell": {"a": 7.648, "b": 6.498, "c": 6.248}, "sites": [["Cu", "4b", 0.2491, 0.173, 0], ["Cd", "2a", 0, 0.343, 0.4973], ["Ge", "2a", 0, 0.6774, 0.9955], ["S", "2a", 0, 0.348, 0.9], ["S", "2a", 0, 0.7024, 0.3506], ["S", "4b", 0.2305, 0.843, 0.8652]], "relaxed_in": "HSEsol", "starting_structure": "a measured one from the Crystallography Open Database", "before_relaxation": {"space_group": "Pmn2_1", "cell": {"a": 7.692, "b": 6.555, "c": 6.299}, "sites": [["Cu", "4b", 0.248, 0.176, 0], ["Cd", "2a", 0, 0.348, 0.495], ["Ge", "2a", 0, 0.679, 0.99], ["S", "2a", 0, 0.351, 0.894], ["S", "2a", 0, 0.699, 0.338], ["S", "4b", 0.226, 0.844, 0.859]]}}, "measured": ["Measured at an unlisted temperature: a = 7.692 Å, b = 6.555 Å and c = 6.299 Å (Parthé et al., Acta Crystallographica B 25, 1164, 1969; COD 2107119). The relaxed volume is 2.2% smaller. In the measured cell, the relaxed fractional coordinates put every atom within 0.06 Å of its measured place."], "notes_on_the_results": {"notes": ["Relaxed Cu₂CdGeS₄: space group Pmn2_1, 16 atoms in the primitive cell, 19.41 Å³ per atom, 4.71 g/cm³", "Neighbours: Cu has 4 S at 2.28 to 2.31 Å [CuS₄ tetrahedron, angles 103 to 114°]. Cd has 4 S (1 at 2.51, 1 at 2.52 and 2 at 2.53 Å) [CdS₄ tetrahedron]. Ge has 4 S at 2.22 Å [GeS₄ tetrahedron, angles 105 to 112°]. S1 has 1 Ge at 2.22 Å, 2 Cu at 2.30 Å and 1 Cd at 2.52 Å. S2 has 1 Ge at 2.22 Å, 2 Cu at 2.28 Å and 1 Cd at 2.51 Å. S3 has 1 Ge at 2.22 Å, 2 Cu at 2.29 and 2.31 Å and 1 Cd at 2.53 Å. The shortest Cu–Cd distance is 3.68 Å, Cu–Ge 3.74 Å, Cd–Ge 3.80 Å and Cu–Cu 3.81 Å.", "Formation energy: −0.553 eV per atom, from fcc Cu (space group Fm-3m), hcp Cd (space group P6_3/mmc), Ge (space group Fd-3m) and orthorhombic S₈ (space group Fddd).", "Magnetism: no moments. No lower state with moments came from a search in r²SCAN, or from a start with high spins in HSEsol.", "r²SCAN had relaxed the crystal to 19.79 Å³ per atom.", "Band gap (HSEsol): 1.75 eV, direct, at Γ. On this structure r²SCAN's gap is 0.96 eV, and direct."]}, "run_times": {"this_calculation": ["r²SCAN single point (16 atoms, 36 k-points, spin-polarised): 7 s on 16 vCPUs (AMD EPYC).", "r²SCAN single point, 4 runs (16 atoms): from 9 s (36 k-points) to 46 s (128 k-points) on 4 vCPUs, summing to 1.9 min.", "r²SCAN relaxation (16 atoms, 72 k-points, 4 steps): 25 s on 4 vCPUs (AMD EPYC 9R45).", "HSEsol single point, 5 runs (16 atoms): from 85 s (36 k-points) to 7.3 min (36 k-points, spin-polarised) on 16 vCPUs, summing to 17 min.", "PBEsol+U single point (16 atoms, 8 k-points, spin-polarised): 10 s on 4 vCPUs (Intel Xeon 6975P-C).", "HSEsol relaxation (16 atoms, 36 k-points, 4 steps): 9.7 min on 16 vCPUs (Intel Xeon).", "r²SCAN single point with band energies (16 atoms, 72 k-points, bands at 95 k-points): 19 s on 16 vCPUs (Intel Xeon).", "r²SCAN single point with band energies (16 atoms, 72 k-points, bands at 4 k-points): 16 s on 4 vCPUs (AMD EPYC).", "Together these used 7.3 vCPU-hours."]}}